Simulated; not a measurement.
{"formula": "La4CoAl", "space_group": "P2_1/m", "property": "relaxed structure and formation energy", "method": {"name": "r²SCAN", "program": "dft", "known_error": "On alloys and other crystals with few anions or none in our tests, it missed measured formation enthalpies by 0.05 eV per atom and volumes by 1.5% on average. Its competing phases and elements may have used any of our builds. Put on one zero, their energies agreed within 0.13 meV per atom in nine of ten, but about one magnetic run in fifty ended in another state."}, "notes": ["A learned potential took the relaxation's first steps, and DFT finished it. No distortion of lower symmetry was looked for, except any that an order of spins or orbitals brings, so the crystal may be unstable against one.", "The hull is built from a list of measured and predicted phases of these elements, in the same method. Most of those were relaxed by a learned potential and then loosely by DFT, which in a few left the potential's cell as it was.", "In our tests the cohesive energies of 22 transition metals missed by 0.4 eV per atom on average, and a compound carries its elements' errors in proportion.", "The states at the Fermi level are averaged over about 0.1 eV.", "A label such as La1 counts that element's sites, in the structure's order.", "The formation energy is relative to double hcp La, ferromagnetic fcc Co (lower in r²SCAN than its usual form) and fcc Al.", "Our list of phases has no other structure of this formula, so none was compared.", "r²SCAN puts the magnetic metals Cr, Fe and Co too low in energy beside many of their compounds, so one that has been made can seem unstable, most of all where that element is among its competing phases. In our tests, the formation energies of CoSb, Co₂P, Zr₂Co, HfCo₂, FeGe, FeSi and Cr₃Si lay about 0.1 to 0.2 eV per atom above measured ones, but those of Pt's alloys with Cr or Fe (CrPt₃, FePt, FePt₃ and Fe₃Pt) lay about as far below."], "caution": "Some of these results are doubtful; see the notes after them.", "values": {"formation_energy_eV_per_atom": -0.12, "energy_above_hull_meV_per_atom": 79, "cohesive_energy_eV_per_atom": 4.13, "band_gap_eV": 0.0, "states_at_fermi_level_per_eV_per_atom": 0.97, "unenhanced_sommerfeld_coefficient_mJ_per_K2_per_mol_of_atoms": 2.29, "density_g_per_cm3": 6.16, "volume_Å3_per_atom": 28.83, "magnetic_order": "ferromagnetic", "kind_of_order_is_decided_in_this_method": false, "net_moment_μB_per_formula_unit": 0.39, "dimensions_of_bonding": 3, "is_polar": false, "nearest_neighbours_Å": {"La–Co": 2.49, "La–Al": 3.19}, "neighbours": {"La1": "1 Co at 2.49 Å, 1 Al at 3.19 Å and 9 La at 3.55 to 3.89 Å [3 more Co at 3.54 to 3.81 Å]", "La2": "1 Co at 3.11 Å, 4 Al (1 at 3.28, 1 at 3.32 and 2 at 3.57 Å) and 7 La at 3.56 to 3.83 Å", "La3": "2 Co at 2.67 and 3.08 Å (96° apart), 9 La at 3.48 to 3.89 Å and 3 Al (1 at 3.50, 1 at 3.55 and 1 at 3.92 Å)", "Co": "6 La (3 at 2.49 to 2.67 and 3 at 3.08 to 3.11 Å)", "Al": "11 La at 3.19 to 3.92 Å"}, "lowest_mixture_of_other_formulas": [{"formula": "La4Co", "space_group": "I4_1/amd", "share_of_atoms": 0.476, "formation_energy_eV_per_atom": -0.05, "structure_is_from": "Alexandria"}, {"formula": "La3Al", "space_group": "P6_3/mmc", "share_of_atoms": 0.381, "formation_energy_eV_per_atom": -0.259, "structure_is_from": "the Materials Project"}, {"formula": "CoAl", "space_group": "Pm-3m", "share_of_atoms": 0.143, "formation_energy_eV_per_atom": -0.537, "structure_is_from": "the Materials Project"}], "energy_above_that_mixture_meV_per_atom": 79}, "structure": {"cell": {"a": 5.787, "b": 7.118, "c": 8.611, "beta": 102.73}, "sites": [["La", "2e", 0.0992, 0.25, 0.0372], ["La", "2e", 0.7882, 0.25, 0.6063], ["La", "4f", 0.3734, 0.5059, 0.7724], ["Co", "2e", 0.6618, 0.25, 0.9389], ["Al", "2e", 0.231, 0.25, 0.4173]], "relaxed_in": "r²SCAN", "before_relaxation": {"source": "a calculated one from the Alexandria database", "space_group": "P2_1/m", "cell": {"a": 5.835, "b": 7.129, "c": 8.464, "beta": 101.74}, "sites": [["La", "2e", 0.1036, 0.25, 0.0413], ["La", "2e", 0.79, 0.25, 0.6128], ["La", "4f", 0.365, 0.5091, 0.7701], ["Co", "2e", 0.644, 0.25, 0.9443], ["Al", "2e", 0.2357, 0.25, 0.4218]]}}, "notes_on_the_results": {"notes": ["The magnetic order is undecided, since a rougher run with opposed spins, which are slight within the atomic spheres, ended near or below parallel spins and wasn't followed up. DFT often gives a metal weak moments that the real one lacks, so this one's may not be real."]}, "run_times": {"relaxation_and_ground_state": ["The learned potential PET-OMat, first guess at the structure, which DFT may not use (12 atoms): 8 s on 4 vCPUs (Intel Xeon).", "r²SCAN single point, 2 runs (12 atoms): 29 s (96 k-points, light settings) and 65 s (30 k-points, spin-polarised) on 4 vCPUs (Intel Xeon).", "r²SCAN single point, 10 runs (12 atoms): from 10 s (96 k-points, spin-polarised, light settings) to 72 s (270 k-points, spin-polarised) on 16 vCPUs, summing to 3.9 min.", "r²SCAN relaxation, 2 runs (12 atoms, 126 k-points): 19 s (6 steps) and 70 s (spin-polarised, 7 steps) on 16 vCPUs (AMD EPYC).", "r²SCAN single point with band energies (12 atoms, 270 k-points, bands at 210 k-points, spin-polarised): 2.9 min on 16 vCPUs (Intel Xeon).", "Together these used 2.3 vCPU-hours."]}}